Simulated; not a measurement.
{"formula": "CaCo2PtSi2", "space_group": "Imma", "property": "band gap", "method": {"name": "HSE06, without phonons or spin–orbit coupling", "program": "dft", "known_error": "In our tests HSE06 closed several narrow gaps, of up to 0.3 eV, and an optical one of 0.75 eV. A zero can also be false where the real crystal has a lower symmetry."}, "notes": ["The remaining notes are on the crystal's structure and ground state.", "r²SCAN puts the magnetic metals Cr, Fe and Co too low in energy beside many of their compounds, so one that has been made can seem unstable, most of all where that element is among its competing phases."], "structure": {"cell": {"a": 6.862, "b": 9.493, "c": 5.313}, "sites": [["Ca", "4e", 0, 0.25, 0.7252], ["Co", "8f", 0.2818, 0, 0], ["Pt", "4c", 0.25, 0.25, 0.25], ["Si", "8h", 0, 0.0632, 0.2013]], "relaxed_in": "r²SCAN", "starting_structure": "a calculated one, made by putting other elements into a structure from the Materials Project or the Crystallography Open Database and relaxing it with the learned potential PET-OMat"}, "values": {"band_gap_eV": 0.0, "band_gap_with_spin_orbit_eV": null}, "ground_state": {"method": "r²SCAN", "program": "dft", "energy_above_hull_meV_per_atom": 23, "band_gap_eV": 0.0, "band_gap_with_spin_orbit_eV": 0.0, "magnetic_order": "none"}, "notes_on_the_results": {"notes": ["HSE06 with spin–orbit coupling wasn't run, since so plain a metal would have no gap with it either."]}, "run_times": {"this_property": ["HSE06 single point with band energies (12 atoms, 108 k-points, bands at 10 k-points): 33 s on 16 vCPUs (AMD EPYC)."]}}